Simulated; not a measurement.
{"material": "GaN with Be on 16.7% of the cation sites and Si on 16.7% of the cation sites, stress-free", "series": ["GaN with 8 X on cation sites and 8 Si on cation sites, in a cell of 48 formula units, stress-free: the element X changes", "GaN with 8 Be on cation sites and 8 X on cation sites, in a cell of 48 formula units, stress-free: the element X changes", "GaN with n Be on cation sites and n Si on cation sites, in a cell of 48 formula units, stress-free: the number n changes"], "method": "Plane-wave PAW DFT in our DFT code, with static nuclei, in a neutral periodic cell of 48 formula units, Ga32Be8Si8N48. Structures were searched with the learned potential PET-MAD, which also proposed the steps, and relaxed on r²SCAN+rVV10's forces at the k-point (¼, ¼, ¼). Values in r²SCAN, PBEsol and LDA are each relaxed again in that functional, on its own lattice, and HSE06's are single points on the r²SCAN+rVV10 structures. Energies, gaps and charges are taken on four k-points that include Γ, after a search for lower electronic states, which also tries spin in the main method, and in the others if the gap is narrow. A gap is between the last filled and the first empty level there, a defect's included. The smooth cutoff is centred at 570 eV, or 510 eV in HSE06. The cell's size and c/a are free, and it keeps its hexagonal shape. The cations are in one fixed quasi-random arrangement. Coordinations are Hoppe's effective ones, with their weighted bond lengths. The dopants' and vacancies' sites aren't searched again in the reversed state, so it can differ in energy. Uniform reversal is a climbing elastic band on which the columns of atoms along c are held in step. The atoms are otherwise free. A barrier is its top over the starting state. That top wasn't tested for a second unstable direction, so a lower way may lie beside it. The polarisation is half the charge that a reversal moves along c, by Berry phases. Those phases, and the images' and the reversed state's energies, are at (¼, ¼, ¼). The steepest slope is the field along c at which the band's own path would run downhill throughout. Nothing is relaxed in a field, so it only estimates the intrinsic coercive field. Real films switch by nuclei and moving walls, at lower fields. The free path holds no atoms, and its barrier depends on the cell's size. It was searched with PET-MAD, on which its way between the saddles rests. The other methods have only the saddle that is highest in the main one.", "known_errors": ["The checks against measurements give mean differences, for r²SCAN+rVV10 unless another method is named. Our marks were set beforehand. A value's is in brackets, and changes between compositions or stresses have to be within 50% of their size, with 80% going the right way.", "The polarisation, against the remanent one of AlScN, AlBN, AlYN, AlGdN, GaScN and ZnMgO films: 7% off on 15 values (mark 10%); the changes are 37% off; 6 of 6 go the right way. This met our marks.", "The steepest slope of a uniform reversal's energy against its polarisation, in stress-free cells, against alloy films' coercive fields: 4.0 times as large on 9 values (mark 50%). This missed our marks. In clamped AlScN it's 6 times. Films switch by nuclei and moving walls.", "That slope's relative changes, against those of coercive fields: the changes are 39% off; 12 of 14 go the right way. This met our marks.", "Barriers have no measured values. Other dopants weren't checked, nor the effects of vacancies.", "VASP's r²SCAN+rVV10 differs by 1% on 6 barriers (of 228 meV per formula unit on average).", "In undoped crystals, on 24 barriers (of 409 meV per formula unit on average), the differences from the RPA are 3% for r²SCAN+rVV10, 4% for r²SCAN, 8% for PBEsol, 4% for LDA and 2% for HSE06.", "The free path is searched twice, the second time harder, and the lower sound one is kept. ", "Our DFT code warns that the Berry phases' mesh is coarse, but 2×2×4 k-points changed 7 polarisations by 0.2% at most.", "Another quasi-random arrangement of the dopants changed 12 uniform barriers by 4% on average, and 19 meV per formula unit at most."], "starting_state": {"r²SCAN+rVV10": {"a_A": 3.084, "c_A": 5.013, "c_over_a": 1.625, "mean_u": 0.3765, "least_and_most_buckling_of_a_column_A": [0.52, 0.78], "volume_per_cation_site_A3": 20.65, "by_element": {"Ga": {"coordination": 3.9, "bond_A": 1.93, "bader_charge_e": 1.67}, "Be": {"coordination": 3.6, "bond_A": 1.774, "bader_charge_e": 1.73}, "Si": {"coordination": 3.9, "bond_A": 1.766, "bader_charge_e": 3.15}, "N": {"coordination": 3.7, "bond_A": 1.863, "bader_charge_e": -1.93}}}, "gap_eV": {"r²SCAN+rVV10": 2.69, "HSE06": 3.58}}, "uniform_reversal": {"by the layered hexagonal structure": {"motion": "Each buckled layer flattens, and buckles the other way.", "barrier_meV_per_formula_unit": {"r²SCAN+rVV10": 489.7, "r²SCAN": 491.2, "PBEsol": 459.9, "LDA": 476.4, "HSE06": 485.7}, "polarisation_uC_per_cm2": {"r²SCAN+rVV10": 142.4, "r²SCAN": 141.7, "PBEsol": 142.1, "LDA": 144.9}, "steepest_slope_as_a_field_there_and_back_MV_per_cm": {"r²SCAN+rVV10": [40.4, 41.6], "r²SCAN": [40.5, 41.9], "PBEsol": [38.5, 39.5], "LDA": [40.5, 41.3]}, "reversed_state's_energy_meV_per_formula_unit": {"r²SCAN+rVV10": 0.9, "r²SCAN": 0.2, "PBEsol": 1.3, "LDA": 1.9}, "r²SCAN+rVV10": {"anions'_mean_travel_against_the_cations_A": 1.236, "effective_charge_of_an_anion_over_that_travel_e": -2.97, "images": {"charge_switched_uC_per_cm2": [0.0, 5.9, 19.0, 40.8, 69.6, 104.6, 143.6, 183.8, 219.0, 247.0, 267.2, 279.2, 284.8], "energy_meV_per_formula_unit": [0.0, 21.2, 86.4, 198.8, 335.2, 447.9, 490.3, 444.5, 326.4, 188.3, 80.7, 20.2, 0.9], "largest_force_left_eV_per_A": 0.03}}, "top": {"r²SCAN+rVV10": {"a_A": 3.187, "c_A": 4.681, "c_over_a": 1.469, "mean_u": 0.5004, "least_and_most_buckling_of_a_column_A": [-0.01, 0.03], "volume_per_cation_site_A3": 20.59, "by_element": {"Ga": {"coordination": 3.5, "bond_A": 1.921, "bader_charge_e": 1.7}, "Be": {"coordination": 2.9, "bond_A": 1.713, "bader_charge_e": 1.74}, "Si": {"coordination": 3.6, "bond_A": 1.766, "bader_charge_e": 3.13}, "N": {"coordination": 3.2, "bond_A": 1.84, "bader_charge_e": -1.95}}}, "gap_eV": {"r²SCAN+rVV10": 2.12, "HSE06": 2.96}}}}, "lowest_free_path_found": {"search": "PET-MAD relaxed 10 paths, towards 1 reversed state. The one that was kept, by its r²SCAN+rVV10 top, began as the route by the layered hexagonal structure, taken by single columns. It has 18 high summits in PET-MAD, of which r²SCAN+rVV10 refined 1.", "barrier_meV_per_formula_unit": {"r²SCAN+rVV10": 104.0, "r²SCAN": 98.7, "PBEsol": 98.9, "LDA": 105.2, "HSE06": 96.3}, "r²SCAN+rVV10": {"barrier_eV_per_cell": 4.99, "barrier_over_the_lowest_uniform_one": 0.21, "columns_at_the_top": {"under a fifth of the way": 8, "on their way": 1, "over four fifths of the way": 15}}, "top": {"r²SCAN+rVV10": {"a_A": 3.095, "c_A": 5.089, "c_over_a": 1.645, "mean_u": 0.5354, "least_and_most_buckling_of_a_column_A": [-0.79, 0.69], "volume_per_cation_site_A3": 21.1, "by_element": {"Ga": {"coordination": 3.9, "bond_A": 1.929, "bader_charge_e": 1.67}, "Be": {"coordination": 3.5, "bond_A": 1.762, "bader_charge_e": 1.73}, "Si": {"coordination": 3.9, "bond_A": 1.762, "bader_charge_e": 3.15}, "N": {"coordination": 3.6, "bond_A": 1.858, "bader_charge_e": -1.93}}}, "gap_eV": {"r²SCAN+rVV10": 2.65, "HSE06": 3.53}}}, "changes": {"from": "GaN, stress-free", "the barrier to uniform reversal by the layered hexagonal structure, in meV per formula unit": {"r²SCAN+rVV10": -0.5, "r²SCAN": -4.2, "PBEsol": -8.2, "LDA": -10.6, "HSE06": -4.0, "methods_agree_on_the_sign": "too close to tell"}, "the barrier on the lowest free path found, in meV per formula unit": {"r²SCAN+rVV10": -22.2, "r²SCAN": -21.3, "PBEsol": -19.6, "LDA": -21.4, "HSE06": -20.1, "methods_agree_on_the_sign": "yes"}, "the polarisation that reverses by the layered hexagonal structure, in μC/cm²": {"r²SCAN+rVV10": 8.2, "r²SCAN": 8.2, "PBEsol": 8.4, "LDA": 8.3, "methods_agree_on_the_sign": "yes"}}, "r²SCAN+rVV10_structure_at_the_top_by_the_layered_hexagonal_structure": {"cell_A": [[9.561, 0.0, 0.0], [0.0, 11.04, 0.0], [0.0, 0.0, 9.363]], "fractional_positions": {"Ga": "0.9889 0.9893 0.9704; 0.1762 0.2477 0.9719; 0.0087 0.1700 0.2177; 0.0113 0.9908 0.4675; 0.1785 0.2465 0.4667; 0.0096 0.1642 0.7198; 0.1679 0.4106 0.7204; 0.0038 0.6678 0.2083; 0.1731 0.9095 0.1935; 0.0137 0.5043 0.4569; 0.9912 0.6632 0.7299; 0.1782 0.9267 0.7465; 0.3365 0.1678 0.2173; 0.4888 0.4210 0.2197; 0.4868 0.2489 0.4939; 0.3369 0.4977 0.9322; 0.4989 0.7611 0.9577; 0.4949 0.9185 0.2051; 0.4893 0.7544 0.4798; 0.4911 0.9253 0.7310; 0.8325 0.2459 0.9680; 0.6633 0.1701 0.2213; 0.6582 0.9998 0.4688; 0.8371 0.2495 0.4683; 0.6602 0.1676 0.7171; 0.8286 0.4159 0.7146; 0.6686 0.5026 0.9623; 0.8277 0.9159 0.2124; 0.6610 0.4994 0.4722; 0.8336 0.7507 0.4668; 0.6559 0.6647 0.7219; 0.8264 0.9165 0.7257", "Be": "0.1734 0.4181 0.2179; 0.3664 0.0212 0.9671; 0.3326 0.9938 0.4704; 0.3335 0.1672 0.7236; 0.4985 0.4144 0.7215; 0.3404 0.6634 0.7388; 0.6626 0.9994 0.9682; 0.8079 0.7636 0.9705", "Si": "0.0072 0.4978 0.9788; 0.1646 0.7395 0.9328; 0.1748 0.7503 0.5088; 0.5007 0.2511 0.9482; 0.3284 0.6585 0.2064; 0.3341 0.5058 0.5062; 0.8369 0.4195 0.2151; 0.6640 0.6634 0.2134", "N": "0.0034 0.9953 0.2167; 0.1710 0.2685 0.2206; 0.0050 0.1645 0.4625; 0.1819 0.4230 0.4888; 0.9998 0.9953 0.7219; 0.1821 0.2424 0.7188; 0.0042 0.1616 0.9757; 0.1608 0.4209 0.9511; 0.0046 0.4920 0.2016; 0.1793 0.7406 0.2187; 0.0181 0.6745 0.4736; 0.1845 0.9026 0.4801; 0.9948 0.4958 0.7351; 0.1778 0.7390 0.7241; 0.0110 0.6567 0.9648; 0.1510 0.8883 0.9606; 0.3292 0.0014 0.1761; 0.5031 0.2569 0.2103; 0.3350 0.1465 0.4597; 0.4827 0.4248 0.4635; 0.3354 0.0206 0.7619; 0.4883 0.2604 0.7327; 0.3514 0.1764 0.9843; 0.5022 0.4105 0.9743; 0.3175 0.5071 0.2261; 0.4921 0.7308 0.2144; 0.3196 0.6599 0.4686; 0.4804 0.9196 0.4637; 0.3470 0.5071 0.7131; 0.4855 0.7469 0.7250; 0.3234 0.6683 0.9703; 0.5109 0.9286 0.9729; 0.6634 0.0024 0.2415; 0.8333 0.2618 0.2116; 0.6635 0.1769 0.4781; 0.8399 0.4232 0.4364; 0.6617 0.9998 0.6964; 0.8367 0.2502 0.7249; 0.6556 0.1647 0.9611; 0.8456 0.4238 0.9942; 0.6764 0.5035 0.2158; 0.8249 0.7405 0.2273; 0.6587 0.6675 0.4409; 0.8357 0.9173 0.4667; 0.6544 0.4932 0.7183; 0.8243 0.7454 0.7118; 0.6701 0.6724 0.9951; 0.8114 0.9124 0.9719"}}, "run_times": ["one route's r²SCAN+rVV10 relaxations and elastic bands in our DFT code, with starts and steps from PET-MAD (96 atoms): 743 s on 8 vCPUs (AMD EPYC 9755).", "a search for paths with PET-MAD, and its r²SCAN+rVV10 saddles in our DFT code, 2 runs (96 atoms): 3,073 to 6,759 s each on 16 vCPUs (AMD EPYC 9755).", "r²SCAN+rVV10 single points in our DFT code, with a search for lower electronic states and Bader charges (96 atoms): 663 s on 8 vCPUs (AMD EPYC 9755).", "the phases, bands and saddle relaxed again in r²SCAN, in our DFT code, with steps from PET-MAD (96 atoms): 640 s on 8 vCPUs (AMD EPYC 9755).", "r²SCAN single points in our DFT code, with a search for lower electronic states (96 atoms): 169 s on 8 vCPUs (AMD EPYC 9755).", "the phases, bands and saddle relaxed again in PBEsol, in our DFT code, with steps from PET-MAD (96 atoms): 486 s on 8 vCPUs (AMD EPYC 9755).", "PBEsol single points in our DFT code, with a search for lower electronic states (96 atoms): 107 s on 8 vCPUs (AMD EPYC 9755).", "the phases, bands and saddle relaxed again in LDA, in our DFT code, with steps from PET-MAD (96 atoms): 428 s on 8 vCPUs (AMD EPYC 9755).", "LDA single points in our DFT code, with a search for lower electronic states (96 atoms): 66 s on 8 vCPUs (AMD EPYC 9755).", "HSE06 single points in our DFT code, with a search for lower electronic states (96 atoms): 36 s on one H100.", "r²SCAN+rVV10 single points in our DFT code, with a search for lower electronic states and Berry phases (96 atoms): 222 s on 8 vCPUs (AMD EPYC 9755).", "r²SCAN single points in our DFT code, with a search for lower electronic states and Berry phases (96 atoms): 153 s on 8 vCPUs (AMD EPYC 9755).", "PBEsol single points in our DFT code, with a search for lower electronic states and Berry phases (96 atoms): 129 s on 8 vCPUs (AMD EPYC 9755).", "LDA single points in our DFT code, with a search for lower electronic states and Berry phases (96 atoms): 97 s on 8 vCPUs (AMD EPYC 9755)."]}